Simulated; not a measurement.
{"formula": "AsSe2", "space_group": "C2", "property": "point defect", "of": {"defect": "Br on Se's site", "site": ["Se", "4c", 0.168, 0.7924, 0.8515]}, "method": {"name": "HSE06 supercell at one k-point, with the atoms held where r²SCAN+rVV10 left them after a search in PBEsol, and corrected for its size", "program": "VASP 6.6.1, with our DFT code for the band gap and the permittivities, and pydefect 0.10.1 for the correction", "known_error": "Twenty donors' levels were 0.13 eV from measured ones on average, but the eight deeper than 0.1 eV were 0.3 off and the worst 1.2."}, "notes": ["Only the nearest neighbours are listed, so longer bonds may be left out.", "The remaining notes are on the crystal's structure and ground state.", "The gap in r²SCAN+rVV10 is typically 20 to 30% too narrow, by our tests."], "caution": "Some of these results are doubtful; see the notes after them.", "values": {"host_band_gap_eV": 1.77, "stable_charges": [1, 0, -1], "transition_levels": [{"charges": "+1/0", "above_valence_band_eV": 1.13, "below_conduction_band_eV": 0.64}, {"charges": "0/-1", "above_valence_band_eV": 1.57, "below_conduction_band_eV": 0.2}]}, "structure": {"cell": {"a": 15.449, "b": 4.167, "c": 11.925, "beta": 124.1}, "sites": [["As", "4c", 0.1322, 0, 0.4403], ["As", "4c", 0.1841, 0.9133, 0.059], ["Se", "4c", 0.0333, 0.2789, 0.932], ["Se", "4c", 0.0916, 0.3678, 0.5662], ["Se", "4c", 0.168, 0.7924, 0.8515], ["Se", "4c", 0.2039, 0.3793, 0.3512]], "relaxed_in": "r²SCAN+rVV10", "starting_structure": "a calculated one from the Alexandria database"}, "ground_state": {"method": "r²SCAN+rVV10", "program": "our DFT code", "energy_above_hull_meV_per_atom": 15, "magnetic_order": "none"}, "notes_on_the_results": {"notes": ["Charges from +1 to −1 were calculated, in a supercell of 48 atoms whose images lie 9.9 Å apart. There, at one mean-value k-point, away from Γ, VASP relaxed eleven defect structures with PBEsol, and then, with r²SCAN+rVV10, the best at each charge that the defect held. A relaxation stops, often at its first step in the second functional, once it is predicted to gain under 4 meV more in the first or 8 meV in the second, and that gain is counted. One that runs out of steps may have up to 50 meV left. The size correction (after Kumagai and Oba) uses a static permittivity of 7.4 to 18.3 by axis. Of three sites it is on the one that is lowest at a charge of +1, by 0.09 and 0.25 eV in PBEsol. Its other charges were started only there, and on another site its levels may differ. Of the four sites that Se has, only three were calculated.", "VASP then ran HSE06 on three of the defect's structures and on the perfect cell, with the atoms held. Those are the states that were stable in r²SCAN or might become so, and the hybrid hasn't tested any other charge. The valence-band top is the perfect cell's highest level, moved by r²SCAN's step from its k-point to the true top, and the gap of 1.8 eV is HSE06's by our DFT code.", "As the Fermi level rises through the gap, the defect's charge goes from +1 to 0, then −1. (+1/0) lies 1.13 eV above the valence-band top and 0.64 eV below the conduction-band bottom. (0/−1) lies 1.57 eV above the valence-band top and 0.20 eV below the conduction-band bottom.", "Counting from the valence-band top, the study from r²SCAN+rVV10's energies, in the same gap, has (+1/0) at 0.99 eV; (0/−1) at 1.35 eV.", "At a charge of +1, it has 1 As at 2.41 Å, where Se had 2 As at 2.40 to 2.47 Å (of which 1 As is now 3.33 Å away), and one As atom has moved 0.8 Å away from the defect's site. At a charge of 0, with one unpaired electron and 81% of the atoms' spin on two Se, it has 1 As at 2.40 Å, where Se had 2 As at 2.40 to 2.47 Å (of which 1 As is now 3.47 Å away), and one As atom has moved 0.9 Å away from the defect's site. At a charge of −1, it has 2 As at 2.64 to 3.08 Å, where Se had 2 As at 2.40 to 2.47 Å, and lies 0.3 Å off the site."]}, "run_times": {"this_property": ["Our DFT code, r²SCAN single point, 2 runs (12 atoms): 17 s (36 k-points) and 41 s (120 k-points) on 4 vCPUs (AMD EPYC).", "Our DFT code, r²SCAN single point with band energies (12 atoms, 36 k-points, bands at 84 k-points): 17 s on 16 vCPUs (AMD EPYC).", "Our DFT code, r²SCAN single point with band energies, 4 runs (12 atoms): from 14 s (36 k-points, bands at 15 k-points) to 25 s (81 k-points, bands at 4 k-points) on 4 vCPUs (AMD EPYC), summing to 78 s.", "Our DFT code, HSE06 single point with band energies (12 atoms, 54 k-points, bands at 6 k-points): 4.5 min on 16 vCPUs (AMD EPYC).", "Our DFT code, r²SCAN DFPT Γ-point phonons, permittivity and Born charges with their ground state (12 atoms, 80 k-points, further k-points of its own for the field's response): 1.8 min on 16 vCPUs (AMD EPYC).", "pydefect, finite-size charge corrections, 12 runs: 2 to 3 s each on 4 vCPUs (AMD EPYC), summing to 27 s.", "Its runs, timed or not, include those on the perfect crystal, and the semilocal search for the defect's structures."]}}